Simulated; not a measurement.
{"formula": "Ti5CuSb3", "space_group": "P6_3/mcm", "property": "vacancy", "of": {"defect": "Ti vacancy", "site": ["Ti", "6g", 0.2671, 0, 0.25], "charge": 0}, "method": {"name": "r²SCAN supercell, relaxed in a fixed cell", "program": "dft", "known_error": "In 25 pure metals the vacancy's energy was 0.3 eV from the measured one on average and up to 1.1 eV off; no alloy or metallic compound was checked, and of magnetic compounds only two oxides, whose O vacancies were 0.3 and 0.9 eV too high."}, "notes": ["It is in a supercell of 54 atoms that repeats every 9.8 Å.", "In the compound the chemical potential of Ti is at most its element's, and wherever it is lower, the vacancy costs less by as much.", "An element's sites are numbered in the order in which the structure lists them.", "The values leave out spin–orbit coupling."], "values": {"formation_energy_with_its_atom_put_in_its_element_eV": 1.39, "the_same_with_no_atom_moved_eV": 1.81, "element_as": "ω-Ti (space group P6/mmm, lower in r²SCAN than its usual form)", "change_of_net_moment_muB": 0.0}, "structure": {"cell": {"a": 8.145, "c": 5.476}, "sites": [["Ti", "4d", "1/3", "2/3", 0], ["Ti", "6g", 0.2671, 0, 0.25], ["Cu", "2b", 0, 0, 0], ["Sb", "6g", 0.617, 0, 0.25]], "relaxed_in": "r²SCAN", "starting_structure": "a calculated one from the Materials Project"}, "ground_state": {"method": "r²SCAN", "program": "dft", "energy_above_hull_meV_per_atom": 0, "magnetic_order": "none"}, "notes_on_the_results": {"notes": ["Of the sites that DFT relaxed, the cheapest is Ti2.", "Relaxing moves the nearest atoms: 2 Cu by 0.13 to 0.34 Å inwards; 5 Sb by up to 0.22 Å inwards.", "A learned potential (PET-OMat) gave DFT its first guesses, and found no other low minimum by pushing the atoms around this vacancy. From the undistorted crystal, DFT reached the same energy. Also relaxed: Ti1, 0.16 eV higher (its largest move is Sb's 0.06 Å). That comparison is only on the relaxation's coarser k-points."]}, "run_times": {"this_property": ["The learned potential PET-OMat, relaxations of a supercell with a vacancy (53 atoms, 2 defect positions): 46 s on 16 vCPUs (AMD EPYC).", "r²SCAN relaxation in a fixed cell, 4 runs (3×3×3 k-mesh): from 37 s (53 atoms, 5 steps) to 81 s (53 atoms, 6 steps) on 16 vCPUs (AMD EPYC), summing to 3.8 min.", "r²SCAN single point, 10 runs: from 22 s (53 atoms, 3×3×3 k-mesh) to 2.5 min (53 atoms, 160 k-points) on 16 vCPUs (AMD EPYC), summing to 15 min.", "r²SCAN single point (18 atoms, 81 k-points): 14 s on 4 vCPUs (AMD EPYC).", "Together these used 5.2 vCPU-hours.", "Its runs, timed or not, include those on the perfect crystal, but not any shared ones behind its element's energy."]}}